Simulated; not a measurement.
{"formula": "Ca2HoTaO6", "space_group": "P2_1/c", "property": "elastic stiffness", "method": {"name": "r²SCAN, from the stresses under strains of about 1% with the atoms relaxed, at 0 K", "program": "our DFT code", "known_error": "In our tests of r²SCAN on semiconductors and insulators without moments, the bulk modulus was typically 6% from the measured one (167 crystals), and the shear modulus 4%, mostly too high (57)."}, "notes": ["The constants are the independent ones, in Voigt's notation, with x along a and y in the plane of a and b.", "The first three moduli are a polycrystal's, as Hill's means of Reuss's and Voigt's bounds, and they give the sound speeds and the Debye temperature. The hydrostatic bulk modulus is a single crystal's, in the limit of zero pressure. The minimum conductivity is Cahill's estimate of what vibrations alone would carry in the same solid fully disordered, at high temperature, and isn't the crystal's.", "An elastically stable crystal can still have unstable vibrations.", "With 4f held in the core, any softening from those electrons' order or their response to a strain is left out. In our tests on 19 such crystals of trivalent lanthanides, eight of them elements, the bulk modulus was typically 4% from the measured one.", "The values leave out spin–orbit coupling.", "The remaining notes are on the crystal's structure and ground state.", "Ho is calculated as trivalent, with its 4f electrons held in the core, so their moment and levels are left out. Its PAW file is pslibrary's, regenerated with an added f projector that was set by agreement with VASP.", "The gap in r²SCAN is usually too narrow, but the 4f levels that are left out, above all Pr's and Tb's, can really lie inside a wide gap, and make the real one narrower still.", "The ground state's values with spin–orbit coupling are our DFT code's without it, plus the changes that VASP finds in r²SCAN, since our DFT code can't add it with our PAW files that hold 4f electrons in the core."], "caution": "The crystal's structure or ground state is in some doubt; see the notes after the results.", "values": {"bulk_modulus_GPa": 157, "shear_modulus_GPa": 86.5, "young_modulus_GPa": 219, "poisson_ratio": 0.27, "elastically_stable": true, "elastic_constants_GPa": {"C11": 255, "C12": 120, "C13": 85.6, "C22": 297, "C23": 84.8, "C33": 282, "C44": 87.2, "C55": 75.3, "C66": 95.9, "C15": 0.6, "C25": 13.1, "C35": -17.1, "C46": 7.1}, "density_g_per_cm3": 6.68, "hydrostatic_bulk_modulus_GPa": 156, "bulk_modulus_bounds_GPa": [156, 157], "shear_modulus_bounds_GPa": [85.2, 87.9], "universal_anisotropy_index": 0.17, "bulk_over_shear_modulus": 1.81, "young_moduli_along_x_y_z_GPa": [196, 230, 240], "linear_compressibilities_along_x_y_z_per_TPa": [2.32, 1.76, 2.33], "longitudinal_sound_speed_km_per_s": 6.38, "transverse_sound_speed_km_per_s": 3.6, "mean_sound_speed_km_per_s": 4.01, "debye_temperature_K": 507, "minimum_lattice_thermal_conductivity_W_per_m_K": 1.4}, "structure": {"cell": {"a": 5.575, "b": 5.8, "c": 9.77, "beta": 124.72}, "sites": [["Ca", "4e", 0.2617, 0.0538, 0.7469], ["Ho", "2a", 0, 0, 0], ["Ta", "2d", 0.5, 0, 0.5], ["O", "4e", 0.1541, 0.0468, 0.2659], ["O", "4e", 0.2649, 0.6847, 0.0544], ["O", "4e", 0.3849, 0.2145, 0.0646]], "relaxed_in": "r²SCAN", "starting_structure": "a calculated one from the Materials Project"}, "ground_state": {"method": "r²SCAN", "program": "our DFT code", "energy_above_hull_meV_per_atom": 0, "magnetic_order_without_4f_moments": "none"}, "notes_on_the_results": {"notes": ["The remaining notes are on the crystal's structure and ground state.", "Learned potentials relaxed some other structures of this formula and put them higher, and DFT didn't calculate them, so one may still be lower."]}, "run_times": {"this_property": ["Our DFT code, r²SCAN relaxation in a fixed cell for the elastic constants, 5 runs (20 atoms, 72 k-points): from 23 s to 50 s (both of those: 4 steps) on 4 vCPUs, summing to 2.7 min.", "Our DFT code, r²SCAN relaxation in a fixed cell for the elastic constants, 4 runs (20 atoms, 72 k-points): from 12 s (4 steps) to 20 s (5 steps) on 16 vCPUs (AMD EPYC), summing to 65 s.", "Together these used 28 vCPU-minutes."]}}